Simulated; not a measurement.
{"molecule": "GeCl2(thf)", "what": "The cross section and rate for the ionisation of dichloro(tetrahydrofuran)germanium by electrons, with its polarisability, in the gas", "formula": "C4H8Cl2GeO", "ligands": {"thf": "tetrahydrofuran"}, "about": "Each species is calculated as one molecule in vacuum, in its lowest form found. Molecules are chosen to fill series, and some have never been made.", "series": ["The ions of MCl2(thf), in the gas", "The ions of GeCl2L (L neutral), in the gas"], "method": {"structure": "The lowest form found of the neutral, a singlet, from starts that the learned potential OrbMol-v2 proposed. It was relaxed in ωB97X-D3(BJ), in PySCF.", "cross_section": "The binary-encounter-Bethe (BEB) model of Kim and Rudd (Phys. Rev. A 50, 3954), a formula with no fitted constant, on the binding and kinetic energies of Hartree–Fock orbitals from PySCF 2.15.1. Those are in def2-TZVP. The level with the largest share (94%) of the orbital that ωB97X-D3(BJ)'s ion lacks is moved to ωB97M-V's vertical ionisation energy, as is any that lies above that, and the others keep Hartree–Fock's energies, which are often too deep. The rates depend strongly on those levels, so they're rougher than the peak. It's the total over all the ions that a collision gives, but leaves out excitation followed by autoionisation. Orbitals of like energies are listed together. Atoms beyond Ne have that basis uncontracted, and SBKJC core potentials, after Huo and Kim (Chem. Phys. Lett. 319, 576). Ionisation from those cores is left out.", "on_G₀W₀'s_levels": "The same sum, on ωB97X-D3(BJ)'s orbitals in that basis, with their binding energies from PySCF's G₀W₀ (density-fitted, by analytic continuation), and with no level moved. Each estimates a band of the photoelectron spectrum, without spin–orbit coupling, though beyond about 20 eV a real band often breaks up into satellites. Levels that DFT puts deeper than 40 eV only keep DFT's energies, and are marked so. A level's make-up is Löwdin's, in the free atoms' orbitals.", "dipole_and_polarisability": "ωB97M-V without its VV10 term, in PySCF, with all electrons in x2c-TZVPPall and diffuse functions. The polarisability is the electronic part alone, from the dipole in small static fields."}, "checks_against_measurements": ["On 13 measured peak cross sections of main-group molecules (etchants, CO2 and halides of Si, Ga, Ge and Sn), BEB on Hartree–Fock's levels is off by a mean of 1.54 Å² (20.6%), and it misses the limits that were set beforehand (20% in values, 50% in their differences, and 85% of those with the right sign). Its mean signed error is -9.8%, and its largest is 3.71 Å². Its differences between related molecules are 38% off, and 10 of the 11 that are clearly not zero have the right sign. On those 13, BEB on G₀W₀'s levels is off by 22.7%, and misses the limits too. On 7 more (alcohols, oxides of nitrogen and C2H2), which are too few to judge, the two are off by 12.5% and 20.6%, or 16.1% and 19.5% with a rough value for SiMe4.", "The rates, and the cross sections away from the peak, aren't checked.", "On 240 measured photoelectron bands up to 20 eV, of 50 small closed-shell molecules with no metal (matched in order), G₀W₀ is off by a mean of 0.24 eV (1.6%) and at most 1.0 eV, which passes the limit of 3% that was set beforehand. On 58 measured first bands of closed shells, many with heavy atoms, G₀W₀ is off by a mean of 0.15 eV (1.3%) and at most 0.5 eV, which passes the limit of 3% that was set beforehand. Radicals' aren't checked.", "On 16 measured polarisabilities (of hydrides, halides, three metallocenes and OsO4), ωB97M-V is off by a mean of 0.31 Å³ (3.6%), which passes the limit of 6% that was set beforehand, as do its trends. It had no case like this one, so this counts as unchecked."], "vertical_ionisation_energy_eV": {"ωB97M-V": 9.18, "PBE0-D3(BJ)": 9.03, "r²SCAN-D4": 8.97, "B2GP-PLYP-D3(BJ)": 9.12}, "Hartree–Fock_orbitals_[binding_eV,kinetic_eV,electrons]": [[9.4, 19.9, 2, "moved to the ionisation energy"], [11.3, 24.2, 2], [11.7, 23.8, 2], [12.0, 25.2, 2], [12.5, 23.0, 2], [12.9, 41.4, 2], [13.3, 26.8, 2], [13.8, 29.8, 2], [14.0, 36.6, 2], [14.5, 34.5, 2], [15.0, 41.0, 2], [16.3, 35.9, 2], [16.9, 33.1, 2], [17.1, 27.4, 2], [17.7, 31.6, 2], [19.6, 33.5, 2], [20.3, 32.0, 2], [23.0, 39.1, 4], [28.0, 36.6, 2], [28.3, 17.8, 2], [28.9, 14.0, 2], [29.9, 39.7, 2], [38.9, 66.4, 2], [307.0, 436.0, 8], [561.2, 794.4, 2]], "BEB_cross_section_Å²": {"10 eV": 0.175, "12 eV": 0.709, "15 eV": 2.85, "20 eV": 7.28, "30 eV": 13.8, "50 eV": 19.3, "70 eV": 20.4, "100 eV": 19.8, "200 eV": 15.6, "500 eV": 9.09, "1000 eV": 5.49}, "its_peak": {"eV": 73, "Å²": 20.4}, "BEB_rate_coefficient_for_Maxwellian_electrons_m³_per_s": {"kT = 2 eV": {"value": 4.8e-16, "with_the_methods'_highest_and_lowest_ionisation_energies": [4.8e-16, 5.2e-16]}, "kT = 3 eV": {"value": 4e-15, "with_the_methods'_highest_and_lowest_ionisation_energies": [4e-15, 4.1e-15]}, "kT = 5 eV": {"value": 2.6e-14, "with_the_methods'_highest_and_lowest_ionisation_energies": [2.6e-14, 2.7e-14]}, "kT = 10 eV": {"value": 1.4e-13, "with_the_methods'_highest_and_lowest_ionisation_energies": [1.4e-13, 1.4e-13]}}, "on_G₀W₀'s_levels": {"G₀W₀_levels_[binding_eV,kinetic_eV,electrons,make-up]": [[9.3, 21.6, 2, "44% Cl 3p, 27% Ge 4s"], [10.6, 24.5, 2, "99% Cl 3p"], [10.9, 25.7, 2, "94% Cl 3p"], [11.1, 31.7, 2, "73% Cl 3p"], [11.5, 38.1, 2, "34% Cl 3p, 27% O 2p"], [11.7, 27.1, 2, "72% Cl 3p"], [12.4, 23.7, 2, "73% Cl 3p"], [13.1, 29.6, 2, "49% C 2p, 42% H 1s"], [13.1, 38.4, 2, "73% C 2p"], [13.5, 35.1, 2, "71% C 2p, 22% H 1s"], [13.7, 42.0, 2, "35% C 2p, 31% O 2p"], [15.0, 35.3, 2, "46% C 2p, 25% H 1s"], [15.8, 37.4, 2, "41% C 2p, 21% O 2p"], [15.9, 30.0, 2, "59% C 2p, 28% H 1s"], [16.3, 26.0, 2, "30% C 2p, 22% Ge 4s"], [17.9, 31.4, 2, "54% C 2p, 20% O 2p"], [18.4, 30.2, 2, "31% C 2p, 28% O 2p"], [20.6, 39.6, 2, "30% C 2p, 29% C 2s"], [20.7, 40.9, 2, "32% C 2s, 27% C 2p"], [23.9, 25.0, 2, "57% Cl 3s, 20% C 2s"], [24.3, 14.5, 2, "78% Cl 3s"], [24.4, 30.9, 2, "34% Cl 3s, 32% C 2s"], [25.9, 40.7, 2, "52% C 2s"], [33.0, 66.0, 2, "59% O 2s"], [281.0, 435.5, 8, "99% C 1s", "DFT's"], [524.8, 793.8, 2, "100% O 1s", "DFT's"]], "BEB_cross_section_Å²": {"10 eV": 0.141, "12 eV": 1.03, "15 eV": 3.84, "20 eV": 9.01, "30 eV": 16.4, "50 eV": 22.2, "70 eV": 23.2, "100 eV": 22.3, "200 eV": 17.4, "500 eV": 10.0, "1000 eV": 6.04}, "its_peak": {"eV": 70, "Å²": 23.2}, "BEB_rate_coefficient_for_Maxwellian_electrons_m³_per_s": {"kT = 2 eV": 6.2e-16, "kT = 3 eV": 5.1e-15, "kT = 5 eV": 3.3e-14, "kT = 10 eV": 1.7e-13}, "agreement": "Its first level, at 9.28 eV, is 1% above ωB97M-V's vertical ionisation energy. Its peak is 13% above that on Hartree–Fock's levels, and its rate at kT = 3 eV is 28% above theirs."}, "in_ωB97M-V": {"dipole_moment_D": 5.56, "mean_polarisability_Å³": 16.7}, "atoms_in_ωB97X-D3(BJ)_Å": "Ge 0.000 0.000 0.000; Cl -0.690 0.935 1.885; Cl 0.165 1.853 -1.248; C 3.897 1.696 0.778; C 3.828 1.170 -0.658; C 2.970 -0.075 -0.497; O 2.046 0.242 0.582; C 2.484 1.447 1.286; H 4.631 1.122 1.367; H 4.167 2.760 0.837; H 4.813 0.942 -1.089; H 3.316 1.895 -1.309; H 3.555 -0.954 -0.184; H 2.381 -0.328 -1.391; H 2.407 1.241 2.361; H 1.795 2.261 1.018", "run_times": ["ωB97X-D3(BJ) relaxations of a neutral species, with its vibrations, and its single points in four functionals and with spin–orbit coupling, and its ions at that structure, its Hartree–Fock orbitals and its dipole in small fields, in PySCF (16 atoms): 864 s on 8 vCPUs (AMD EPYC).", "ωB97X-D3(BJ) single points of a neutral and its cation, with the neutral's Hartree–Fock orbitals and G0W0 levels, in PySCF (16 atoms): 241 s on 8 vCPUs (AMD EPYC)."]}